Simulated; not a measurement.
{"material": "amorphous Zr₀.₉Ga₀.₁O₁.₉₅ on GaP", "family": "amorphous insulators on silicon, germanium and other cubic channels", "design": {"channel": "GaP", "host": "Zr", "guest": "Ga", "share": 0.1, "nitrogen": 0}, "what": "one periodic stack of amorphous Zr₀.₉Ga₀.₁O₁.₉₅ and GaP(001), with two interfaces", "formula": "Ga52Zr36O90P40", "method": "A stack is periodic, with two abrupt interfaces on GaP(001), and has no native oxide, interlayer, hydrogen or fixed charge. Both of the channel's faces end in Ga. The insulator has just enough extra anions to take the electrons of the faces' cut bonds. The insulator was melted and quenched between the faces by the learned potential PET-MAD, with every mass set to 25 u, under restraints that keep the channel whole, its back bonds free of anions, the anions apart and the film unpolarised. Then r²SCAN relaxed it for up to about eight steps at one k-point, with the channel's inner planes held, and lined up the two sides by the potentials at their atoms. The insulator's edges are medians over 6 cells of the glass alone, which PET-MAD quenched and r²SCAN relaxed. They are from PBE0 with 1/ε∞ of exact exchange, in one snapshot of PET-MAD's zero-point and 300 K vibrations. The channel's edges are HSE06's at r²SCAN's lattice, with the valence edge raised as spin–orbit coupling raises r²SCAN's. The code is our DFT code, but for the channel's lattice and spin–orbit shift and the glass's ε∞, which are VASP's.", "check_against_measurements": {"summary": "This method failed its check, against internal photoemission from one group on 12 channels and photoemission from seven groups on silicon. Between channels, a change in the insulator's conduction edge over the channel's valence edge was 0.68 eV off (root mean square), where 0.5 was allowed and predicting no change gives 0.70. A change of insulator was 0.69 eV off for electrons, against 0.64, and 0.87 for holes, against 0.92. Without silica, both were about twice as far off as predicting no change. Against internal photoemission, the conduction edges of insulators other than silica lay 0.5 eV too low on silicon, on average, and 0.5 eV too high on germanium. Barriers for holes were 0.7 eV too high on average, and Al₂O₃'s and HfO₂'s on silicon 0.9 to 2.3 eV too high. Nine of the alloy channels weren't compared, SiGe among them. The channel's gap, which the barrier for electrons subtracts, is unchecked, as are the density, the permittivity and the bonds.", "properties": {}}, "caveats": ["The potential feels no long-range field, and it sets where the ions near the interface end up, and so the interface's dipole. Melting eight pairs again in r²SCAN moved their mean barriers by up to 0.7 eV, and the standard errors leave that out.", "A stack has a gap if r²SCAN gives it over 0.3 eV at its one k-point. The others are averaged in, and the mean is unsound if they are the majority.", "By our own rule, a cell is partly crystallised if its cations' strongest Bragg peak is over half a perfect crystal's. Glassy ones have 0.15 to 0.4 of it, and some lie between.", "The hybrid's gaps of these glasses can miss those of real films by about 2 eV either way. Silica's is 9.9 eV against a measured 8.9 (Afanas'ev and Stesmans, 2000)."], "this_stack": {"electron_barrier_ev": 1.093, "hole_barrier_ev": 2.317, "r2scan_gap_at_one_k_point_ev": 2.171}, "mean_of_all_stacks": {"electron_barrier_ev": 0.969, "hole_barrier_ev": 2.44, "percent_with_a_gap": 100.0}, "partly_crystallised": false, "strongest_bragg_peak_of_the_cations": 0.272, "mean_atom_of_the_channel_faces": {"bonds_to_insulator_anions": 2.062, "bonds_to_insulator_cations": 0.0, "bonds_along_the_face": 0.0, "share_with_under_four_bonds": 0.0}, "largest_force_left_ev_angstrom": 0.119, "quench_ps": 13.8, "structure_from_learned_potential": {"lattice_angstrom": [[10.9, 0.0, 0.0], [0.0, 10.9, 0.0], [0.0, 0.0, 31.112]], "sites_fractional": [["Ga", 0.0426, 0.0367, 0.4406], ["Ga", 0.2702, 0.2774, 0.4344], ["Ga", 0.0203, 0.5104, 0.4346], ["Ga", 0.248, 0.7398, 0.4386], ["Ga", 0.528, 0.0223, 0.4404], ["Ga", 0.7479, 0.2307, 0.4343], ["Ga", 0.4882, 0.4862, 0.4289], ["Ga", 0.7019, 0.713, 0.4488], ["P", 0.1292, 0.3795, 0.3898], ["P", 0.382, 0.1271, 0.397], ["P", 0.1359, 0.8849, 0.398], ["P", 0.3752, 0.6301, 0.3909], ["P", 0.6327, 0.3698, 0.3925], ["P", 0.8865, 0.1196, 0.3938], ["P", 0.6273, 0.8705, 0.3976], ["P", 0.8611, 0.6223, 0.4014], ["Ga", 0.0007, 0.2512, 0.3493], ["Ga", 0.2563, 0.004, 0.3513], ["Ga", 0.9963, 0.7533, 0.3552], ["Ga", 0.2523, 0.5057, 0.348], ["Ga", 0.5017, 0.2486, 0.3502], ["Ga", 0.7517, 0.994, 0.3516], ["Ga", 0.5032, 0.7565, 0.3504], ["Ga", 0.7526, 0.5018, 0.3508], ["P", 0.125, 0.125, 0.3066], ["P", 0.375, 0.375, 0.3066], ["P", 0.125, 0.625, 0.3066], ["P", 0.375, 0.875, 0.3066], ["P", 0.625, 0.125, 0.3066], ["P", 0.875, 0.375, 0.3066], ["P", 0.625, 0.625, 0.3066], ["P", 0.875, 0.875, 0.3066], ["Ga", 0.0, 0.0, 0.2628], ["Ga", 0.25, 0.25, 0.2628], ["Ga", 0.0, 0.5, 0.2628], ["Ga", 0.25, 0.75, 0.2628], ["Ga", 0.5, 0.0, 0.2628], ["Ga", 0.75, 0.25, 0.2628], ["Ga", 0.5, 0.5, 0.2628], ["Ga", 0.75, 0.75, 0.2628], ["P", 0.125, 0.375, 0.219], ["P", 0.375, 0.125, 0.219], ["P", 0.125, 0.875, 0.219], ["P", 0.375, 0.625, 0.219], ["P", 0.625, 0.375, 0.219], ["P", 0.875, 0.125, 0.219], ["P", 0.625, 0.875, 0.219], ["P", 0.875, 0.625, 0.219], ["Ga", 0.0, 0.25, 0.1752], ["Ga", 0.25, 0.0, 0.1752], ["Ga", 0.0, 0.75, 0.1752], ["Ga", 0.25, 0.5, 0.1752], ["Ga", 0.5, 0.25, 0.1752], ["Ga", 0.75, 0.0, 0.1752], ["Ga", 0.5, 0.75, 0.1752], ["Ga", 0.75, 0.5, 0.1752], ["P", 0.125, 0.125, 0.1314], ["P", 0.375, 0.375, 0.1314], ["P", 0.125, 0.625, 0.1314], ["P", 0.375, 0.875, 0.1314], ["P", 0.625, 0.125, 0.1314], ["P", 0.875, 0.375, 0.1314], ["P", 0.625, 0.625, 0.1314], ["P", 0.875, 0.875, 0.1314], ["Ga", 0.0034, 0.9943, 0.0832], ["Ga", 0.2591, 0.24, 0.0886], ["Ga", 0.9965, 0.5018, 0.0881], ["Ga", 0.2516, 0.7476, 0.0846], ["Ga", 0.5028, 0.9984, 0.0887], ["Ga", 0.7501, 0.2544, 0.084], ["Ga", 0.5006, 0.4958, 0.0849], ["Ga", 0.7524, 0.7495, 0.0884], ["P", 0.1298, 0.3707, 0.0518], ["P", 0.3802, 0.1124, 0.0426], ["P", 0.1294, 0.8625, 0.0339], ["P", 0.3796, 0.6231, 0.0404], ["P", 0.6232, 0.3783, 0.0338], ["P", 0.8757, 0.1261, 0.0393], ["P", 0.6309, 0.8776, 0.0469], ["P", 0.873, 0.629, 0.043], ["Ga", 0.0367, 0.2322, 0.0059], ["Ga", 0.2747, 0.9764, 0.9915], ["Ga", 0.0122, 0.718, 0.9919], ["Ga", 0.238, 0.4942, 0.0043], ["Ga", 0.512, 0.218, 0.9956], ["Ga", 0.7397, 0.0039, 0.9988], ["Ga", 0.5151, 0.755, 0.0012], ["Ga", 0.7313, 0.5425, 0.9946], ["O", 0.7888, 0.8507, 0.8488], ["Zr", 0.6078, 0.8873, 0.5316], ["Zr", 0.6796, 0.2104, 0.531], ["O", 0.8336, 0.2663, 0.4864], ["Zr", 0.1558, 0.6187, 0.5186], ["Zr", 0.0064, 0.479, 0.9302], ["O", 0.6322, 0.1423, 0.4656], ["O", 0.9828, 0.9963, 0.4929], ["O", 0.9809, 0.9793, 0.5911], ["Ga", 0.9785, 0.2099, 0.8593], ["Zr", 0.2302, 0.2163, 0.9363], ["O", 0.1396, 0.5704, 0.8214], ["O", 0.6573, 0.106, 0.8791], ["O", 0.7506, 0.0089, 0.5397], ["O", 0.1571, 0.55, 0.9048], ["O", 0.321, 0.2645, 0.7074], ["O", 0.9246, 0.7082, 0.792], ["O", 0.5307, 0.7624, 0.6652], ["O", 0.5865, 0.8696, 0.9097], ["Zr", 0.7589, 0.7842, 0.9176], ["Zr", 0.3186, 0.6468, 0.804], ["O", 0.9, 0.0835, 0.8316], ["Zr", 0.4801, 0.8994, 0.7993], ["Zr", 0.3855, 0.8678, 0.6345], ["O", 0.1246, 0.0141, 0.7866], ["O", 0.2407, 0.9871, 0.6171], ["O", 0.0116, 0.7322, 0.5415], ["O", 0.0035, 0.7534, 0.6488], ["O", 0.2785, 0.7361, 0.4963], ["O", 0.0267, 0.2281, 0.5613], ["Zr", 0.0851, 0.6941, 0.874], ["O", 0.0275, 0.8394, 0.7272], ["O", 0.9723, 0.0379, 0.6709], ["O", 0.9601, 0.7154, 0.9332], ["Zr", 0.2868, 0.1734, 0.6516], ["O", 0.6216, 0.3093, 0.6465], ["Zr", 0.0483, 0.3835, 0.6869], ["O", 0.3022, 0.4856, 0.7683], ["O", 0.2046, 0.0457, 0.6982], ["O", 0.617, 0.0059, 0.7995], ["Zr", 0.7498, 0.456, 0.8823], ["O", 0.253, 0.8211, 0.6805], ["O", 0.8958, 0.2939, 0.6613], ["O", 0.4309, 0.6088, 0.9308], ["Ga", 0.5063, 0.4285, 0.6455], ["O", 0.3032, 0.2378, 0.7981], ["O", 0.3721, 0.509, 0.8488], ["Zr", 0.2334, 0.8712, 0.7437], ["O", 0.3059, 0.3904, 0.9642], ["O", 0.0474, 0.45, 0.4928], ["O", 0.5428, 0.8775, 0.5941], ["O", 0.6967, 0.6402, 0.8742], ["O", 0.1576, 0.1238, 0.9884], ["O", 0.2394, 0.7968, 0.8954], ["O", 0.7653, 0.5957, 0.7393], ["Zr", 0.2097, 0.9741, 0.8706], ["Zr", 0.0111, 0.272, 0.5031], ["O", 0.9421, 0.565, 0.8694], ["Zr", 0.9756, 0.907, 0.799], ["O", 0.7255, 0.0428, 0.6602], ["O", 0.7745, 0.7807, 0.6923], ["O", 0.4987, 0.5376, 0.5986], ["O", 0.3769, 0.3907, 0.4595], ["Ga", 0.7427, 0.0219, 0.8374], ["Zr", 0.8319, 0.9529, 0.7009], ["O", 0.794, 0.7634, 0.5886], ["O", 0.6135, 0.0919, 0.9725], ["O", 0.6117, 0.7528, 0.7732], ["Zr", 0.4138, 0.4372, 0.9091], ["O", 0.6757, 0.5621, 0.6541], ["O", 0.0798, 0.2749, 0.7353], ["O", 0.8875, 0.3282, 0.8864], ["O", 0.4004, 0.9785, 0.8586], ["Zr", 0.6257, 0.701, 0.6091], ["O", 0.4468, 0.0652, 0.65], ["Zr", 0.971, 0.496, 0.8044], ["O", 0.3632, 0.3463, 0.626], ["Zr", 0.2421, 0.3839, 0.8259], ["Zr", 0.7452, 0.684, 0.8117], ["O", 0.587, 0.3946, 0.8966], ["Zr", 0.4225, 0.7692, 0.9057], ["Zr", 0.7835, 0.4148, 0.6324], ["O", 0.752, 0.8047, 0.4952], ["O", 0.6536, 0.6833, 0.97], ["Zr", 0.6036, 0.1306, 0.6265], ["O", 0.9273, 0.5319, 0.6601], ["O", 0.1134, 0.6388, 0.4523], ["O", 0.8356, 0.9678, 0.7629], ["O", 0.5776, 0.6924, 0.5447], ["O", 0.1132, 0.5546, 0.5844], ["O", 0.598, 0.3759, 0.5296], ["O", 0.8157, 0.4954, 0.9451], ["Zr", 0.1017, 0.9144, 0.6527], ["O", 0.0089, 0.5153, 0.7394], ["O", 0.553, 0.1268, 0.5647], ["Zr", 0.9515, 0.1576, 0.6155], ["O", 0.314, 0.5192, 0.5415], ["O", 0.1942, 0.7903, 0.8036], ["O", 0.207, 0.4859, 0.6725], ["O", 0.3591, 0.9936, 0.7628], ["O", 0.0599, 0.3111, 0.9513], ["O", 0.8317, 0.5049, 0.5814], ["Zr", 0.5008, 0.5285, 0.5289], ["Zr", 0.6101, 0.6621, 0.7134], ["O", 0.4913, 0.9348, 0.4883], ["O", 0.3806, 0.749, 0.7536], ["O", 0.0533, 0.3353, 0.8229], ["O", 0.4747, 0.5074, 0.6974], ["O", 0.4371, 0.2156, 0.9398], ["O", 0.0893, 0.5638, 0.9847], ["O", 0.133, 0.1841, 0.4617], ["O", 0.8069, 0.917, 0.955], ["O", 0.3212, 0.713, 0.6074], ["O", 0.0441, 0.8825, 0.8612], ["O", 0.285, 0.0271, 0.9302], ["Ga", 0.3267, 0.4362, 0.7139], ["O", 0.2846, 0.3149, 0.8834], ["Zr", 0.5237, 0.0552, 0.9125], ["Zr", 0.2833, 0.5351, 0.6089], ["Zr", 0.9451, 0.6448, 0.5985], ["O", 0.1151, 0.2411, 0.6413], ["O", 0.4448, 0.7455, 0.8398], ["O", 0.118, 0.1366, 0.8839], ["Zr", 0.2098, 0.1573, 0.7527], ["Zr", 0.9036, 0.8988, 0.5381], ["O", 0.7808, 0.2286, 0.5893], ["Zr", 0.9258, 0.6684, 0.7119], ["O", 0.7831, 0.4895, 0.8157], ["O", 0.5783, 0.5909, 0.4666], ["O", 0.4066, 0.8559, 0.969]]}, "structure_after_r2scan": {"lattice_angstrom": [[10.9, 0.0, 0.0], [0.0, 10.9, 0.0], [0.0, 0.0, 31.112]], "sites_fractional": [["Ga", 0.0425, 0.0372, 0.441], ["Ga", 0.2699, 0.2769, 0.4356], ["Ga", 0.0198, 0.5102, 0.4349], ["Ga", 0.2478, 0.741, 0.4396], ["Ga", 0.5269, 0.0199, 0.4417], ["Ga", 0.7459, 0.2303, 0.4353], ["Ga", 0.4865, 0.4856, 0.4304], ["Ga", 0.7006, 0.7116, 0.4502], ["P", 0.1291, 0.3783, 0.3905], ["P", 0.382, 0.1262, 0.3979], ["P", 0.1357, 0.8851, 0.3984], ["P", 0.3749, 0.6301, 0.3919], ["P", 0.6313, 0.3697, 0.3935], ["P", 0.8855, 0.1201, 0.3946], ["P", 0.6272, 0.8694, 0.3985], ["P", 0.86, 0.6217, 0.4022], ["Ga", 0.0003, 0.2507, 0.3494], ["Ga", 0.2559, 0.0039, 0.3513], ["Ga", 0.9964, 0.7526, 0.3553], ["Ga", 0.2521, 0.5052, 0.3484], ["Ga", 0.5011, 0.2481, 0.3505], ["Ga", 0.7515, 0.9937, 0.3519], ["Ga", 0.5031, 0.7557, 0.3505], ["Ga", 0.752, 0.5012, 0.351], ["P", 0.125, 0.125, 0.3066], ["P", 0.375, 0.375, 0.3066], ["P", 0.125, 0.625, 0.3066], ["P", 0.375, 0.875, 0.3066], ["P", 0.625, 0.125, 0.3066], ["P", 0.875, 0.375, 0.3066], ["P", 0.625, 0.625, 0.3066], ["P", 0.875, 0.875, 0.3066], ["Ga", 0.0, 0.0, 0.2628], ["Ga", 0.25, 0.25, 0.2628], ["Ga", 0.0, 0.5, 0.2628], ["Ga", 0.25, 0.75, 0.2628], ["Ga", 0.5, 0.0, 0.2628], ["Ga", 0.75, 0.25, 0.2628], ["Ga", 0.5, 0.5, 0.2628], ["Ga", 0.75, 0.75, 0.2628], ["P", 0.125, 0.375, 0.219], ["P", 0.375, 0.125, 0.219], ["P", 0.125, 0.875, 0.219], ["P", 0.375, 0.625, 0.219], ["P", 0.625, 0.375, 0.219], ["P", 0.875, 0.125, 0.219], ["P", 0.625, 0.875, 0.219], ["P", 0.875, 0.625, 0.219], ["Ga", 0.0, 0.25, 0.1752], ["Ga", 0.25, 0.0, 0.1752], ["Ga", 0.0, 0.75, 0.1752], ["Ga", 0.25, 0.5, 0.1752], ["Ga", 0.5, 0.25, 0.1752], ["Ga", 0.75, 0.0, 0.1752], ["Ga", 0.5, 0.75, 0.1752], ["Ga", 0.75, 0.5, 0.1752], ["P", 0.125, 0.125, 0.1314], ["P", 0.375, 0.375, 0.1314], ["P", 0.125, 0.625, 0.1314], ["P", 0.375, 0.875, 0.1314], ["P", 0.625, 0.125, 0.1314], ["P", 0.875, 0.375, 0.1314], ["P", 0.625, 0.625, 0.1314], ["P", 0.875, 0.875, 0.1314], ["Ga", 0.9997, 0.9978, 0.0837], ["Ga", 0.2553, 0.2429, 0.0885], ["Ga", 0.9932, 0.5054, 0.0884], ["Ga", 0.2479, 0.7503, 0.0852], ["Ga", 0.4999, 0.001, 0.0887], ["Ga", 0.7469, 0.256, 0.0843], ["Ga", 0.4995, 0.4965, 0.0857], ["Ga", 0.7488, 0.7526, 0.0883], ["P", 0.124, 0.3732, 0.0523], ["P", 0.3758, 0.1152, 0.043], ["P", 0.1225, 0.8675, 0.0357], ["P", 0.3761, 0.6238, 0.0426], ["P", 0.6183, 0.3786, 0.0344], ["P", 0.8694, 0.1272, 0.0399], ["P", 0.6253, 0.8793, 0.0468], ["P", 0.8676, 0.6307, 0.0432], ["Ga", 0.0271, 0.2366, 0.0066], ["Ga", 0.2671, 0.9808, 0.9936], ["Ga", 0.0031, 0.7272, 0.9928], ["Ga", 0.2348, 0.4987, 0.0063], ["Ga", 0.5058, 0.2205, 0.9952], ["Ga", 0.7316, 0.0071, 0.9986], ["Ga", 0.5062, 0.7548, 0.0024], ["Ga", 0.7249, 0.5414, 0.9954], ["O", 0.7652, 0.8541, 0.8524], ["Zr", 0.6067, 0.8844, 0.5339], ["Zr", 0.6761, 0.2062, 0.5313], ["O", 0.8308, 0.2646, 0.4878], ["Zr", 0.156, 0.6156, 0.5185], ["Zr", 0.0069, 0.4926, 0.9349], ["O", 0.63, 0.1413, 0.4671], ["O", 0.9813, 0.9946, 0.4931], ["O", 0.9837, 0.9772, 0.591], ["Ga", 0.9627, 0.2041, 0.8583], ["Zr", 0.2186, 0.2205, 0.9375], ["O", 0.1274, 0.5654, 0.8222], ["O", 0.6412, 0.1036, 0.8775], ["O", 0.7509, 0.0044, 0.5421], ["O", 0.1512, 0.5653, 0.9055], ["O", 0.3154, 0.2613, 0.709], ["O", 0.9251, 0.7051, 0.8105], ["O", 0.5249, 0.7557, 0.6685], ["O", 0.5669, 0.8716, 0.9138], ["Zr", 0.7375, 0.788, 0.9193], ["Zr", 0.3007, 0.6463, 0.8059], ["O", 0.8875, 0.0756, 0.8292], ["Zr", 0.4613, 0.897, 0.8004], ["Zr", 0.3824, 0.862, 0.6364], ["O", 0.1046, 0.0128, 0.7823], ["O", 0.2409, 0.9835, 0.6169], ["O", 0.0084, 0.7276, 0.5411], ["O", 0.0029, 0.7489, 0.6462], ["O", 0.276, 0.7365, 0.4979], ["O", 0.0202, 0.2289, 0.5615], ["Zr", 0.0604, 0.6973, 0.8731], ["O", 0.0141, 0.823, 0.7282], ["O", 0.9633, 0.0291, 0.6708], ["O", 0.9496, 0.7127, 0.934], ["Zr", 0.2831, 0.1694, 0.6525], ["O", 0.6167, 0.303, 0.648], ["Zr", 0.0444, 0.3794, 0.6879], ["O", 0.2922, 0.4836, 0.7697], ["O", 0.1966, 0.0449, 0.6972], ["O", 0.6003, 0.0003, 0.7986], ["Zr", 0.7455, 0.4486, 0.8854], ["O", 0.2434, 0.8204, 0.6811], ["O", 0.8926, 0.2902, 0.6618], ["O", 0.4185, 0.6131, 0.9336], ["Ga", 0.5038, 0.4248, 0.6476], ["O", 0.2863, 0.2336, 0.8014], ["O", 0.3604, 0.5087, 0.8493], ["Zr", 0.2151, 0.8693, 0.744], ["O", 0.2959, 0.394, 0.9654], ["O", 0.046, 0.4494, 0.4934], ["O", 0.5431, 0.8738, 0.5975], ["O", 0.6926, 0.6402, 0.8771], ["O", 0.1505, 0.1298, 0.9905], ["O", 0.2185, 0.8014, 0.8978], ["O", 0.7719, 0.6121, 0.7442], ["Zr", 0.1961, 0.9758, 0.8737], ["Zr", 0.0093, 0.2714, 0.5029], ["O", 0.9363, 0.5421, 0.8745], ["Zr", 0.9667, 0.9029, 0.8015], ["O", 0.712, 0.0367, 0.6653], ["O", 0.7678, 0.7721, 0.6879], ["O", 0.4972, 0.5338, 0.6011], ["O", 0.3755, 0.3902, 0.4612], ["Ga", 0.7273, 0.0205, 0.8358], ["Zr", 0.8242, 0.9424, 0.7019], ["O", 0.7918, 0.7583, 0.5901], ["O", 0.6042, 0.0933, 0.972], ["O", 0.5933, 0.7414, 0.7749], ["Zr", 0.4026, 0.4425, 0.9101], ["O", 0.6739, 0.5527, 0.6567], ["O", 0.0736, 0.2727, 0.7363], ["O", 0.8493, 0.3012, 0.883], ["O", 0.3859, 0.9807, 0.8596], ["Zr", 0.6258, 0.6978, 0.6117], ["O", 0.4429, 0.0647, 0.6514], ["Zr", 0.9563, 0.4968, 0.8049], ["O", 0.3593, 0.344, 0.628], ["Zr", 0.2265, 0.3836, 0.8273], ["Zr", 0.7341, 0.6874, 0.8154], ["O", 0.5766, 0.4031, 0.9016], ["Zr", 0.4001, 0.7723, 0.9089], ["Zr", 0.778, 0.406, 0.6315], ["O", 0.7509, 0.8023, 0.497], ["O", 0.6453, 0.6827, 0.9719], ["Zr", 0.6007, 0.1241, 0.6273], ["O", 0.9254, 0.5257, 0.6578], ["O", 0.116, 0.6364, 0.4527], ["O", 0.8182, 0.9385, 0.7645], ["O", 0.5756, 0.6902, 0.5479], ["O", 0.1124, 0.5502, 0.5845], ["O", 0.5957, 0.3713, 0.5328], ["O", 0.8127, 0.4869, 0.9481], ["Zr", 0.0967, 0.9132, 0.6498], ["O", 0.9984, 0.5145, 0.7393], ["O", 0.5519, 0.1183, 0.565], ["Zr", 0.9497, 0.1553, 0.6154], ["O", 0.3149, 0.518, 0.5426], ["O", 0.1719, 0.7916, 0.8056], ["O", 0.2032, 0.4824, 0.674], ["O", 0.3401, 0.9937, 0.7647], ["O", 0.0493, 0.3175, 0.9521], ["O", 0.8238, 0.5004, 0.581], ["Zr", 0.5013, 0.5262, 0.5302], ["Zr", 0.6088, 0.656, 0.7154], ["O", 0.4932, 0.9315, 0.4899], ["O", 0.3596, 0.7524, 0.7566], ["O", 0.0363, 0.3347, 0.8241], ["O", 0.4728, 0.5012, 0.7003], ["O", 0.4251, 0.2181, 0.9406], ["O", 0.0897, 0.5772, 0.9877], ["O", 0.1328, 0.183, 0.4631], ["O", 0.8014, 0.9149, 0.9569], ["O", 0.3197, 0.7082, 0.6098], ["O", 0.0292, 0.8908, 0.8639], ["O", 0.2754, 0.03, 0.9321], ["Ga", 0.3221, 0.4334, 0.7157], ["O", 0.2687, 0.3212, 0.8853], ["Zr", 0.5094, 0.0587, 0.9122], ["Zr", 0.2814, 0.5297, 0.6096], ["Zr", 0.9422, 0.6378, 0.5963], ["O", 0.1109, 0.2363, 0.6414], ["O", 0.4241, 0.7475, 0.8425], ["O", 0.1033, 0.138, 0.8853], ["Zr", 0.205, 0.1536, 0.7533], ["Zr", 0.9034, 0.8959, 0.5374], ["O", 0.7756, 0.2229, 0.5915], ["Zr", 0.923, 0.6621, 0.7063], ["O", 0.7727, 0.4942, 0.8181], ["O", 0.5768, 0.5885, 0.4692], ["O", 0.3891, 0.8525, 0.9726]]}, "definitions": "The barrier for holes is the channel's valence edge less the insulator's, and that for electrons is the insulator's conduction edge less the channel's. By our own rule, the glass's valence edge passes over one filled level for every 20 anions, which in oxides usually puts it 0.2 to 0.7 eV under the highest, and with nitrogen can put it further. Its conduction edge passes over up to as many empty levels that are spread over fewer than ten atoms.", "run_times": ["r²SCAN and HSE06 on the channel's crystal in our DFT code (8 atoms): 15 s on 16 vCPUs (AMD EPYC).", "melt, quench and vibrations of the glass with PET-MAD, 6 runs (103 atoms): 2,707 to 3,228 s each on 4 vCPUs (AMD EPYC).", "r²SCAN relaxation of the glass in our DFT code, 6 runs (103 atoms): 132 to 308 s each on 16 vCPUs (AMD EPYC).", "levels of the glass in our DFT code, once with HSE06 and twice with dielectric-dependent PBE0, 6 runs (103 atoms): 269 to 403 s each on 16 vCPUs (AMD EPYC, Intel Xeon).", "melt and quench of the insulator on the channel with PET-MAD, 10 runs (218 atoms): 753 to 1,411 s each on 16 vCPUs (AMD EPYC, Intel Xeon).", "r²SCAN relaxation of the stack in our DFT code, 10 runs (218 atoms): 116 to 218 s each on 16 vCPUs (AMD EPYC)."]}